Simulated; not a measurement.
{"subject": "A step of wet etching: the Si–Ge bond of Si(GeH₃)(OH)₂–GeH₃, attacked in water by H₂O₂, as an oxidant, with 1 further water molecule", "context": "The cluster is a free molecule that stands for one site of SiGe, with no lattice to hold it. The etchant is met in peroxide baths. Clusters and etchants are crossed systematically, so this needn't be a workable etch, and one step's rate isn't a film's etch rate.", "cluster_smiles": "O[Si:1](O)([GeH3])[GeH3:2]", "etchant_smiles": "[OH:3][OH:4]", "numbered_atoms": "1 is the centre, 2 leaves it, and 3 or an atom like it attacks, and parts from 4. Protons on N, O, S and halogens are free to move, so the names are of the starting forms.", "total_charge": 0, "method": {"search": "A learned potential (OrbMol-v2), with a correction for the solvent that we fitted to DFT, searched at random for the complexes, intermediates and saddles, with protons passing directly or by way of the other molecules. It kept only paths on which the named etchant breaks the named bond, though a water may bind the centre too, and which leave the cluster's other bonds whole. So an attack by another of the molecules, on another bond or on a capping group may be faster. Most of that search ran on a quicker network that we taught to copy the potential, which then refined the lowest. A further search sought only a 1,2-shift, in which the oxidant's O binds one end of the bond, and the other end moves on to it as the oxidant splits. All structures are closed shells, so no path by way of radicals, or of the solid's own electrons and holes, was searched.", "structures_and_vibrations": "B3LYP-D4 in PySCF, in a C-PCM continuum of water with SMD's radii (but at least 2 Å for metals), then converged the lowest candidates, followed each saddle downhill to both its ends by relaxations in short steps, and gave the vibrations, by differences of its forces. Its basis is def2-SVP on H to F, and def2-TZVP on heavier atoms without the main groups' f functions, with diffuse functions on N, chalcogens and halogens. Every structure, vibration and energy here is from DFT or beyond. ", "energies": "Final energies are single points by PySCF, in the def2-TZVPD basis with density fitting, in SMD's continuum of water at 25 °C, with SMD18's radii for Br and I and at least 2 Å for each metal. Elements past Kr have def2's scalar-relativistic core potentials, and there is no other relativity, no spin–orbit coupling and no counterpoise correction. The second continuum is C-PCM, with 1.2 times the van der Waals radii (1.32 Å for H, and at least 2.4 Å for metals) and no surface tensions. The values in a vacuum are on the same structures. There most ions with two or more negative charges don't bind their last electrons, which only the basis holds in. CCSD(T) is a composite estimate of its basis limit in a vacuum, with ωB97M-V's solvation energy added: Hartree–Fock in quadruple zeta, MP2's correlation extrapolated from triple and quadruple zeta (both by PySCF), and Psi4's DLPNO-CCSD(T) less its local MP2 in triple zeta, with its normal cut-offs, but for a tight one on pairs and looser ones on triples. The bases are jun-cc-pV(n+d)Z for H, B to F and Al to Cl, cc-pwCVnZ for the d block, and aug-cc-pwCVnZ less its highest diffuse shell for the heavier p block, with core potentials from Cu on. The d block's outer cores and the heavier p block's d shells are correlated, and other cores are frozen. On 14 small reactions of ours, the local approximation was 0.014 eV (0.6% of their mean size) from canonical CCSD(T) on average, and at most 0.04 eV (3%), and bound every complex a little too weakly.", "charges_and_bond_orders": "Charges, Wiberg's bond orders (both in intrinsic atomic orbitals) and frontier levels are ωB97M-V's in SMD. Atoms are numbered by their lines in that point's own structure, and angles are in degrees.", "free_energies": "A free energy adds to each method's energy the zero-point and thermal terms of a rigid rotor and harmonic oscillator, with Grimme's free-rotor entropy for soft modes, at 1 mol/L. Each state is the lowest arrangement that was found for it, with no symmetry number or entropy of conformers, so values are for one bond. Changes of conformer and of hydrogen bonds, the moves of protons away from an intermediate's centre or within the reactants' and products' complexes, and a metal's uptake of water are all taken to be fast.", "barriers_and_rates": "The barrier is the largest rise in free energy along the path, from the separate reactants, their complex, or any intermediate that is reached before that rise's top. B3LYP-D4, with estimated thermal terms, judges which minima off the path are so reached. But where such a minimum seemed deep enough to raise the barrier, and its way in lay within about 30 kJ/mol of that top, ωB97M-V at 25 °C settles it for all methods. Every method's barrier is along the path that is lowest by ωB97M-V, which needn't be its own lowest. Rates are Eyring's, with no tunnelling or recrossing. The continuum is that of pure water at 25 °C at every temperature, which is a rough stand-in for a hot or concentrated bath, and its own entropy is counted in the energy. Bringing molecules together costs a gas's entropy here, so a barrier from the separate reactants probably grows too fast with temperature, by roughly 15 kJ/mol in 100 K, and these rates give no reliable activation energy."}, "known_errors": "These calculations missed their check against measurements, in every method. On 31 measured rates of molecules in water, ωB97M-V's barriers are 13 kJ/mol (17%) off on average, which is over a hundredfold in rate. It orders 49 of 53 clearly different pairs of molecules' rates rightly, but its differences are about as far off as the measured ones are large. Against 19 etch rates of Si, Ge and their compounds, each taken as one site's barrier, it's 27 kJ/mol (30%) off, and orders only 16 of 21 clear pairs rightly, so it doesn't predict selectivities. Its 22 activation energies are 30 kJ/mol (51%) too low on average. No molecule tested an oxidation, fluoride's attack on Si, or any bond of Si or Ge but Si–O, and nothing tested HfO₂, ZrO₂, a low-k film or any III–V compound but AlN. For bonds of Ge, ωB97M-V rightly makes SiGe slower than Si in TMAH, but with a barrier 40 kJ/mol (46%) too high. That of Ge in H₂O₂ is 57 (83%) too high, which wrongly makes it slower than Si there, though it really etches far faster. In our oxidations by peroxides, ωB97M-V is on average 14 kJ/mol (about 12% of the barrier) above CCSD(T) at 100 highest saddles whose O–O is over 1.7 Å, by up to 49, but on average level with it at 292 shorter ones. So a barrier with a long O–O is probably too high, and its choice between two mechanisms with unlike O–O lengths is unreliable. The products' complex is the lowest oxidised form that was found, which may lie further steps beyond the last saddle. In our own tests, three new searches in place of the one, with an earlier and less thorough way of following them up, moved 102 barriers by 4 kJ/mol (6%) on average, 13 of them by over 10, and by at most 26. Converging and vibrating the structures again in a triple-zeta basis on every atom moved 21 smaller cases' barriers by 1.2 kJ/mol (1.4%) on average, and by at most 4. The forces leave out the grid's response. Adding it, on a finer grid, moved 34 structures' free energies by 0.3 kJ/mol on average (0.4% of a typical barrier), and by at most 3.", "separate_reactants": {"about": "The zero of every level is the cluster alone at 1 mol/L, and the etchant together with its waters at 1 mol/L, each in the continuum.", "cluster": {"centre": "Si2", "centre's_charge": 1.14, "centre's_neighbours": [{"atoms": "Si2–Ge5", "group": "GeH₃, which leaves", "length_ang": 2.399, "bond_order": 0.91, "charge": 0.15}, {"atoms": "Si2–O1", "group": "OH", "length_ang": 1.664, "bond_order": 0.75, "charge": -0.91, "hydrogen_bonds_accepted": 0, "angle_from_the_leaving_atom": 110}, {"atoms": "Si2–O3", "group": "OH", "length_ang": 1.664, "bond_order": 0.75, "charge": -0.91, "hydrogen_bonds_accepted": 0, "angle_from_the_leaving_atom": 110}, {"atoms": "Si2–Ge4", "group": "GeH₃", "length_ang": 2.386, "bond_order": 0.94, "charge": 0.19, "angle_from_the_leaving_atom": 115}], "highest_filled_eV": -9.09, "lowest_empty_eV": 0.843}, "etchant_with_its_waters": {"molecules": "H₂O₂ + H₂O", "highest_filled_eV": -10.835}}, "mechanism": "oxidation in several steps", "lowest_path_found": [{"point": "the reactants' complex", "molecules": "Ge₂SiH₈O₂ + H₂O₂ + H₂O", "free_energy_at_25_C_kJ_per_mol": {"ωB97M-V": 23.7, "PBE0-D3(BJ)": 20.2, "r²SCAN-D4": 18.4, "LC-ωPBE-D3(BJ)": 25.9, "ωB97M-V in C-PCM": 24.4}, "energy_without_thermal_terms_by_ωB97M-V_kJ_per_mol": -32.9, "centre": "Si2", "centre's_charge": 1.15, "centre's_neighbours": [{"atoms": "Si2–Ge5", "group": "GeH₃, which leaves", "length_ang": 2.402, "bond_order": 0.91, "charge": 0.14}, {"atoms": "Si2–O1", "group": "OH", "length_ang": 1.681, "bond_order": 0.68, "charge": -0.88, "hydrogen_bonds_accepted": 1, "angle_from_the_leaving_atom": 109}, {"atoms": "Si2–O3", "group": "OH", "length_ang": 1.645, "bond_order": 0.8, "charge": -0.91, "hydrogen_bonds_accepted": 0, "angle_from_the_leaving_atom": 111}, {"atoms": "Si2–Ge4", "group": "GeH₃", "length_ang": 2.394, "bond_order": 0.93, "charge": 0.18, "angle_from_the_leaving_atom": 114}]}, {"point": "saddle 1", "what": "Between the two ends of its descents, Si2–O7 forms, H18 moves from O7 to O8 and H20 moves from O8 to O3.", "unstable_mode_per_cm": "230i", "that_mode_mostly_changes": ["O3–H20", "O7–H18", "O8–H20"], "free_energy_at_25_C_kJ_per_mol": {"ωB97M-V": 105.4, "PBE0-D3(BJ)": 102.0, "r²SCAN-D4": 83.2, "LC-ωPBE-D3(BJ)": 116.5, "ωB97M-V in C-PCM": 106.5}, "energy_without_thermal_terms_by_ωB97M-V_kJ_per_mol": 50.0, "centre": "Si2", "centre's_charge": 1.25, "centre's_neighbours": [{"atoms": "Si2–Ge5", "group": "GeH₃, which leaves", "length_ang": 2.485, "bond_order": 0.77, "charge": 0.03}, {"atoms": "Si2–O1", "group": "OH", "length_ang": 1.678, "bond_order": 0.73, "charge": -0.91, "hydrogen_bonds_accepted": 0, "angle_from_the_leaving_atom": 90}, {"atoms": "Si2–O3", "group": "OH", "length_ang": 1.748, "bond_order": 0.58, "charge": -0.8, "hydrogen_bonds_accepted": 1, "angle_from_the_leaving_atom": 95}, {"atoms": "Si2–Ge4", "group": "GeH₃", "length_ang": 2.442, "bond_order": 0.81, "charge": 0.11, "angle_from_the_leaving_atom": 94}, {"atoms": "Si2–O7", "group": "O(O)", "length_ang": 1.831, "bond_order": 0.48, "charge": -0.56, "hydrogen_bonds_accepted": 1, "angle_from_the_leaving_atom": 174}], "other_changing_bonds": [{"atoms": "O3–H20", "length_ang": 1.321, "bond_order": 0.32}, {"atoms": "O7–H18", "length_ang": 1.796, "bond_order": 0.09}, {"atoms": "O8–H20", "length_ang": 1.121, "bond_order": 0.51}]}, {"point": "intermediate 1", "what": "an adduct", "molecules": "Ge₂SiH₁₀O₄ + H₂O", "free_energy_at_25_C_kJ_per_mol": {"ωB97M-V": 72.4, "PBE0-D3(BJ)": 69.5, "r²SCAN-D4": 53.9, "LC-ωPBE-D3(BJ)": 83.4, "ωB97M-V in C-PCM": 67.3}, "energy_without_thermal_terms_by_ωB97M-V_kJ_per_mol": 18.1, "centre": "Si2", "centre's_charge": 1.21, "centre's_neighbours": [{"atoms": "Si2–Ge5", "group": "GeH₃, which leaves", "length_ang": 2.475, "bond_order": 0.77, "charge": 0.09}, {"atoms": "Si2–O1", "group": "OH₂", "length_ang": 1.957, "bond_order": 0.35, "charge": -0.71, "hydrogen_bonds_accepted": 0, "angle_from_the_leaving_atom": 170}, {"atoms": "Si2–O3", "group": "OH", "length_ang": 1.68, "bond_order": 0.71, "charge": -0.91, "hydrogen_bonds_accepted": 0, "angle_from_the_leaving_atom": 99}, {"atoms": "Si2–Ge4", "group": "GeH₃", "length_ang": 2.402, "bond_order": 0.88, "charge": 0.14, "angle_from_the_leaving_atom": 100}, {"atoms": "Si2–O6", "group": "O(O)", "length_ang": 1.726, "bond_order": 0.66, "charge": -0.54, "hydrogen_bonds_accepted": 0, "angle_from_the_leaving_atom": 82}]}, {"point": "saddle 2", "what": "Between the two ends of its descents, Ge5–O6 forms, Si2–Ge5 breaks, O6–O7 breaks and H20 moves from O1 to O7.", "unstable_mode_per_cm": "417i", "that_mode_mostly_changes": ["O6–O7", "Ge5–O6"], "free_energy_at_25_C_kJ_per_mol": {"ωB97M-V": 87.9, "PBE0-D3(BJ)": 74.8, "r²SCAN-D4": 43.5, "LC-ωPBE-D3(BJ)": 107.1, "ωB97M-V in C-PCM": 83.1}, "energy_without_thermal_terms_by_ωB97M-V_kJ_per_mol": 35.9, "centre": "Si2", "centre's_charge": 1.27, "centre's_neighbours": [{"atoms": "Si2–Ge5", "group": "GeH₃, which leaves", "length_ang": 2.52, "bond_order": 0.67, "charge": 0.11}, {"atoms": "Si2–O1", "group": "OH₂", "length_ang": 1.875, "bond_order": 0.4, "charge": -0.72, "hydrogen_bonds_accepted": 0, "angle_from_the_leaving_atom": 164}, {"atoms": "Si2–O3", "group": "OH", "length_ang": 1.675, "bond_order": 0.71, "charge": -0.91, "hydrogen_bonds_accepted": 0, "angle_from_the_leaving_atom": 99}, {"atoms": "Si2–Ge4", "group": "GeH₃", "length_ang": 2.4, "bond_order": 0.87, "charge": 0.13, "angle_from_the_leaving_atom": 98}, {"atoms": "Si2–O6", "group": "O(O)", "length_ang": 1.702, "bond_order": 0.69, "charge": -0.56, "hydrogen_bonds_accepted": 0, "angle_from_the_leaving_atom": 74}], "other_changing_bonds": [{"atoms": "Ge5–O6", "length_ang": 2.629, "bond_order": 0.13}, {"atoms": "O6–O7", "length_ang": 1.617, "bond_order": 0.82}], "other_imaginary_modes_counted_as_real_per_cm": ["32i"]}, {"point": "the products' complex", "molecules": "Ge₂SiH₈O₃ + 2 H₂O", "free_energy_at_25_C_kJ_per_mol": {"ωB97M-V": -456.5, "PBE0-D3(BJ)": -439.7, "r²SCAN-D4": -453.1, "LC-ωPBE-D3(BJ)": -448.6, "ωB97M-V in C-PCM": -456.6}, "energy_without_thermal_terms_by_ωB97M-V_kJ_per_mol": -513.0, "centre": "Si2", "centre's_charge": 1.59, "centre's_neighbours": [{"atoms": "Si2–Ge5", "group": "GeH₃(O), which leaves", "length_ang": 3.193, "bond_order": 0, "charge": 0.83}, {"atoms": "Si2–O1", "group": "OH", "length_ang": 1.65, "bond_order": 0.74, "charge": -0.91, "hydrogen_bonds_accepted": 0}, {"atoms": "Si2–O3", "group": "OH", "length_ang": 1.638, "bond_order": 0.77, "charge": -0.94, "hydrogen_bonds_accepted": 0}, {"atoms": "Si2–Ge4", "group": "GeH₃", "length_ang": 2.385, "bond_order": 0.87, "charge": 0.1}, {"atoms": "Si2–O7", "group": "O(Ge)", "length_ang": 1.638, "bond_order": 0.74, "charge": -0.97, "hydrogen_bonds_accepted": 1}]}], "barrier": {"at_25_C_kJ_per_mol": {"ωB97M-V": 105.4, "PBE0-D3(BJ)": 102.0, "r²SCAN-D4": 83.2, "LC-ωPBE-D3(BJ)": 116.5, "ωB97M-V in C-PCM": 106.5}, "range_over_the_methods_kJ_per_mol": 33.3, "that_range_as_percent_of_ωB97M-V's_barrier": 32, "by_ωB97M-V_it_runs": "from the separate reactants to saddle 1", "its_parts_by_ωB97M-V_kJ_per_mol": {"energy_in_a_vacuum": 54.5, "the_continuum": -4.5, "zero_point_energy": 1.4, "thermal_enthalpy": -4.2, "minus_T_times_entropy": 58.3}, "the_same_rise_by_the_structures'_B3LYP-D4_kJ_per_mol": 108.7}, "rates": [{"celsius": 25, "barrier_by_ωB97M-V_kJ_per_mol": 105.4, "log10_of_the_rate_per_second_with_1_mol_per_L_of_etchant": {"ωB97M-V": -5.7, "PBE0-D3(BJ)": -5.1, "r²SCAN-D4": -1.8, "LC-ωPBE-D3(BJ)": -7.6, "ωB97M-V in C-PCM": -5.9}, "log10_of_the_dilute_rate_constant_from_the_separate_reactants_by_ωB97M-V_L_per_mol_s": -5.7}, {"celsius": 80, "barrier_by_ωB97M-V_kJ_per_mol": 116.3, "log10_of_the_rate_per_second_with_1_mol_per_L_of_etchant": {"ωB97M-V": -4.3, "PBE0-D3(BJ)": -3.8, "r²SCAN-D4": -1.1, "LC-ωPBE-D3(BJ)": -6.0, "ωB97M-V in C-PCM": -4.5}}], "another_path": {"mechanism": "oxidation in one step", "points": ["the reactants' complex", {"point": "saddle 3", "what": "Between the two ends of its descents, Si2–O7 forms, Ge5–O7 forms, Si2–Ge5 breaks, O6–O7 breaks and H10 moves from O3 to O6.", "unstable_mode_per_cm": "532i", "that_mode_mostly_changes": ["O6–O7", "Ge5–O7"], "free_energy_at_25_C_kJ_per_mol": {"ωB97M-V": 120.0, "PBE0-D3(BJ)": 100.1, "r²SCAN-D4": 56.1, "LC-ωPBE-D3(BJ)": 146.1, "ωB97M-V in C-PCM": 118.9}, "energy_without_thermal_terms_by_ωB97M-V_kJ_per_mol": 69.8, "centre": "Si2", "centre's_charge": 1.29, "centre's_neighbours": [{"atoms": "Si2–Ge5", "group": "GeH₃, which leaves", "length_ang": 2.53, "bond_order": 0.66, "charge": 0.17}, {"atoms": "Si2–O1", "group": "OH", "length_ang": 1.671, "bond_order": 0.72, "charge": -0.91, "hydrogen_bonds_accepted": 0, "angle_from_the_leaving_atom": 121}, {"atoms": "Si2–O3", "group": "OH", "length_ang": 1.665, "bond_order": 0.73, "charge": -0.91, "hydrogen_bonds_accepted": 0, "angle_from_the_leaving_atom": 121}, {"atoms": "Si2–Ge4", "group": "GeH₃", "length_ang": 2.455, "bond_order": 0.8, "charge": 0.09, "angle_from_the_leaving_atom": 91}, {"atoms": "Si2–O7", "group": "OH(O)", "length_ang": 1.86, "bond_order": 0.41, "charge": -0.44, "hydrogen_bonds_accepted": 0, "angle_from_the_leaving_atom": 72}], "other_changing_bonds": [{"atoms": "Ge5–O7", "length_ang": 2.644, "bond_order": 0.15}, {"atoms": "O6–O7", "length_ang": 1.683, "bond_order": 0.75}]}, "the products' complex"], "barrier_at_25_C_kJ_per_mol": {"ωB97M-V": 120.0, "PBE0-D3(BJ)": 100.1, "r²SCAN-D4": 56.1, "LC-ωPBE-D3(BJ)": 146.1, "ωB97M-V in C-PCM": 118.9}}, "net_reaction": {"about": "That bond's reaction with the neutral reagent, between separate molecules in the continuum with no explicit water, each at 1 mol/L but for water, which is pure. The path's own products may differ from these, as by taking up water. Against eight measured equilibria, ωB97M-V's net reactions are 28 kJ/mol (109%) too favourable for the four in which HF replaces a borate's OH, and 6 (47%) off on average for the rest.", "smiles": "OO + O[Si](O)([GeH3])[GeH3] >> O + O[Si](O)([GeH3])[O][GeH3]", "free_energy_at_25_C_kJ_per_mol": {"ωB97M-V": -470.1, "PBE0-D3(BJ)": -449.2, "r²SCAN-D4": -461.9, "LC-ωPBE-D3(BJ)": -463.4, "CCSD(T)": -476.9, "ωB97M-V in C-PCM": -467.3}, "energy_without_thermal_terms_by_ωB97M-V_kJ_per_mol": -485.3}, "other_saddles_or_held_points": {"about": "These are the structures' own B3LYP-D4 energies, with no thermal terms, above the reactants' complex. None is on the paths above.", "list": [{"between": ["the products' complex", "an adduct"], "is_a_saddle": true, "energy_kJ_per_mol": 80.9, "changing_bonds_ang": ["Si–Ge 2.48", "Ge–O 2.63", "O–O 1.58", "O–H 1.44", "O–H 1.06"]}, {"between": ["intermediate 1", "an adduct"], "is_a_saddle": true, "energy_kJ_per_mol": 81.2, "changing_bonds_ang": ["O–H 1.21", "O–H 1.21"]}]}, "starts_in_the_search": 15888, "series": ["Si–GeH₃, with OH or GeH₃ on the centre, in which what changes is the number of GeH₃ groups on the centre", "Si(GeH₃)–GeH₃, with H or OH on the centre, in which what changes is the number of OH groups on the centre", "Si(GeH₃)–GeH₃, with OH or F on the centre, in which what changes is the number of F groups on the centre", "M(OH)₂ with two M′H₃ groups, one of which leaves, in which what changes is the elements M and M′", "Si(GeH₃)(OH)₂–GeH₃ with each etchant"], "structures_ang": {"the separate cluster": ["O -1.335 -1.035 1.150", "Si -0.541 0.064 0.185", "O -1.574 1.255 -0.349", "Ge 1.015 1.164 1.622", "Ge 0.428 -1.064 -1.697", "H -1.884 -1.717 0.731", "H -2.167 1.060 -1.092", "H 0.290 1.842 2.804", "H 2.030 0.153 2.190", "H 1.793 2.245 0.845", "H 1.190 -0.071 -2.600", "H 1.421 -2.152 -1.238", "H -0.665 -1.744 -2.552"], "the reactants' complex": ["O -0.350 1.123 -1.335", "Si -0.335 -0.461 -0.773", "O 1.245 -0.798 -0.461", "Ge -1.054 -1.951 -2.503", "Ge -1.663 -0.594 1.224", "O 1.298 2.882 -0.043", "O 0.816 2.665 1.299", "O 2.171 0.340 1.839", "H -1.207 1.529 -1.544", "H 1.641 -0.426 0.367", "H -2.487 -1.600 -2.952", "H -1.055 -3.410 -2.001", "H -0.128 -1.862 -3.736", "H -0.922 0.016 2.434", "H -1.997 -2.063 1.563", "H -2.996 0.165 1.049", "H 0.699 2.301 -0.578", "H 1.321 1.859 1.579", "H 1.866 -0.130 2.633", "H 3.134 0.414 1.940"], "saddle 1": ["O 0.993 -1.787 0.810", "Si 0.081 -0.556 0.126", "O 0.767 0.157 -1.315", "Ge -1.863 0.590 1.060", "Ge -1.282 -2.242 -1.087", "O 2.400 0.547 1.232", "O 0.933 0.738 1.103", "O 1.133 2.491 -0.843", "H 1.737 -1.460 1.348", "H 0.500 -0.187 -2.182", "H -2.276 -0.086 2.393", "H -1.736 2.105 1.363", "H -3.080 0.432 0.112", "H -0.501 -3.382 -1.811", "H -2.261 -2.995 -0.139", "H -2.212 -1.655 -2.192", "H 2.532 0.794 2.164", "H 1.085 2.233 0.121", "H 2.038 2.809 -1.014", "H 1.014 1.453 -1.250"], "intermediate 1": ["O 0.736 -1.323 -0.417", "Si -0.280 0.299 -0.006", "O 0.205 0.006 1.576", "Ge 1.257 1.496 -1.411", "Ge -1.927 2.092 0.437", "O -1.654 -0.428 -0.756", "O -1.497 -1.682 -1.549", "O 1.748 -2.776 1.520", "H 1.117 -1.862 0.347", "H -0.146 0.619 2.238", "H 1.150 1.037 -2.885", "H 1.000 3.021 -1.394", "H 2.726 1.274 -0.978", "H -3.223 1.680 1.190", "H -2.406 2.793 -0.863", "H -1.304 3.229 1.300", "H 2.670 -3.026 1.345", "H -2.115 -2.274 -1.081", "H 1.782 -2.263 2.343", "H 0.161 -1.912 -0.958"], "saddle 2": ["O 0.646 -1.362 -0.391", "Si -0.233 0.247 0.001", "O 0.197 0.032 1.605", "Ge 1.317 1.513 -1.323", "Ge -1.970 2.046 0.319", "O -1.660 -0.355 -0.706", "O -1.572 -1.773 -1.477", "O 1.837 -2.755 1.441", "H 1.110 -1.892 0.343", "H -0.113 0.708 2.226", "H 1.083 1.268 -2.832", "H 1.174 3.033 -1.084", "H 2.786 1.131 -1.019", "H -3.310 1.643 0.989", "H -2.335 2.765 -1.005", "H -1.356 3.144 1.239", "H 2.766 -2.927 1.215", "H -2.226 -2.265 -0.948", "H 1.872 -2.262 2.277", "H -0.014 -1.939 -0.867"], "the products' complex": ["O 0.292 1.159 -2.482", "Si 0.461 0.345 -1.056", "O 1.263 -1.049 -1.365", "Ge 1.593 1.633 0.602", "Ge -2.653 0.922 -0.646", "O 1.514 -2.665 0.782", "O -1.060 0.017 -0.543", "O -1.027 -1.905 1.492", "H 1.085 1.488 -2.932", "H 1.434 -1.661 -0.597", "H 0.775 2.881 0.996", "H 2.979 2.112 0.118", "H 1.810 0.794 1.880", "H -3.204 0.665 -2.054", "H -2.333 2.401 -0.391", "H -3.499 0.285 0.460", "H 2.162 -2.333 1.422", "H -1.118 -1.206 0.806", "H 0.630 -2.448 1.171", "H -1.104 -1.437 2.337"], "saddle 3": ["O -1.667 0.227 0.810", "Si -0.102 -0.354 0.750", "O 0.106 -1.940 1.213", "Ge 0.846 0.591 2.808", "Ge 1.653 0.827 -0.638", "O -1.466 -2.065 -1.382", "O -0.340 -0.867 -1.022", "O -1.466 0.901 -2.490", "H -1.944 0.648 1.637", "H -0.225 -2.607 0.588", "H 0.245 -0.055 4.085", "H 0.594 2.115 2.923", "H 2.380 0.396 2.896", "H 1.506 1.071 -2.153", "H 2.917 -0.028 -0.397", "H 1.835 2.194 0.062", "H -0.878 -2.596 -1.950", "H -0.776 -0.140 -1.618", "H -2.299 0.562 -2.858", "H -0.920 1.122 -3.262"]}, "run_times": ["search by a learned potential (OrbMol-v2) plus a model of solvation, 4 runs (7 to 20 atoms): 68 to 1,078 s each on 16 vCPUs (AMD EPYC, Intel Xeon).", "convergence of saddles, with the descents to their ends, by B3LYP-D4 in C-PCM water, in PySCF, 7 runs (20 atoms): 194 to 1,018 s each on 8 vCPUs (AMD EPYC, Intel Xeon).", "relaxation of the lowest candidates by B3LYP-D4 in C-PCM water, in PySCF, 3 runs (20 atoms): 283 to 357 s each on 8 vCPUs (AMD EPYC, Intel Xeon).", "search by a learned potential (OrbMol-v2) plus a model of solvation, 2 runs (20 atoms): 232 to 366 s each on 32 vCPUs (AMD EPYC).", "vibrations by B3LYP-D4 in C-PCM water, in PySCF, 8 runs (13 to 20 atoms): 135 to 766 s each on 16 vCPUs (AMD EPYC, Intel Xeon).", "def2-TZVPD single points in PySCF, in four functionals in SMD water, and in ωB97M-V also in C-PCM and a vacuum, 16 runs (3 to 20 atoms): 18 to 742 s each on 4 vCPUs (AMD EPYC, Intel Xeon).", "relaxation of the lowest candidates by B3LYP-D4 in C-PCM water, in PySCF, 5 runs (3 to 14 atoms): 17 to 197 s each on 4 vCPUs (AMD EPYC).", "search by a learned potential (OrbMol-v2) plus a model of solvation, 3 runs (3 to 7 atoms): 10 to 306 s each on 4 vCPUs (AMD EPYC).", "vibrations by B3LYP-D4 in C-PCM water, in PySCF, 3 runs (3 to 7 atoms): 7 to 39 s each on 4 vCPUs (AMD EPYC)."]}